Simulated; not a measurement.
{"formula": "BaMo2O5(SeO3)2", "space_group": "Cmc2_1", "property": "dielectric response", "method": {"name": "r²SCAN perturbation theory, at 0 K", "program": "dft", "known_error": "In our tests against measurements, in r²SCAN, electronic permittivities under 5, in transition metals' compounds, were typically 10% off (4 crystals), and static ones under 20 were 4% off (85, mostly measured at room temperature)."}, "notes": ["The indices and the reflectance, at normal incidence, hold well below the gap and above the vibrations, and the polarisability is by Clausius and Mossotti's relation. A single permittivity is a mean over directions, and the single index and the reflectance follow from the mean electronic permittivity. The principal indices are listed lowest first, and the birefringence is their spread.", "Tensors have x along a and y in the plane of a and b, and a Born tensor is that of the atom at its site's listed position, with a row for each direction of the field. An element's sites are numbered in the structure's order.", "The listed frequencies are harmonic, at Γ and transverse, with each degenerate set given once. Stability away from Γ wasn't calculated.", "The static permittivity is for a cell that keeps its shape, so it leaves out any part from a piezoelectric strain.", "The remaining notes are on the crystal's structure and ground state.", "The gap in r²SCAN is typically 20 to 30% too narrow, by our tests."], "values": {"static_permittivity": 14.1, "electronic_permittivity": 3.73, "ionic_permittivity": 10.3, "refractive_index": 1.93, "principal_refractive_indices": [1.847, 1.897, 2.042], "birefringence": 0.195, "reflectance_below_the_gap": 0.101, "electronic_polarisability_Å3_per_formula_unit": 28.2, "static_permittivity_tensor": [[21.2, 0, 0], [0, 9.93, 0], [0, 0, 11.1]], "electronic_permittivity_tensor": [[4.17, 0, 0], [0, 3.41, 0], [0, 0, 3.6]], "born_charges_e": [{"site": "Ba", "mean": 3.07, "tensor": [[3.18, 0, 0], [0, 2.92, -0.28], [0, -0.09, 3.1]]}, {"site": "Mo", "mean": 5.79, "tensor": [[7.51, 0.24, 0.16], [0.53, 4.67, 0.15], [0.61, -0.8, 5.2]]}, {"site": "Se", "mean": 3.15, "tensor": [[3.38, 0.91, -1.03], [0.9, 2.99, 0.56], [-0.89, 0.86, 3.08]]}, {"site": "O1", "mean": -2.71, "tensor": [[-5.7, 0, 0], [0, -1.16, -0.35], [0, -0.29, -1.27]]}, {"site": "O2", "mean": -1.48, "tensor": [[-1.12, -0.07, 0.36], [-0.06, -0.66, 0.15], [0.36, 0.41, -2.67]]}, {"site": "O3", "mean": -1.46, "tensor": [[-1.04, 0.36, -0.05], [0.32, -2.62, 0.21], [-0.1, 0.56, -0.73]]}, {"site": "O4", "mean": -2.1, "tensor": [[-2.0, 0.75, 0.81], [0.54, -1.38, -0.57], [1.02, -1.15, -2.93]]}, {"site": "O5", "mean": -1.94, "tensor": [[-1.83, -0.55, -0.57], [-0.8, -2.41, -0.99], [-0.63, -0.53, -1.57]]}, {"site": "O6", "mean": -2.13, "tensor": [[-3.65, -1.34, -1.3], [-0.98, -1.46, -0.6], [-0.98, -0.53, -1.29]]}], "infrared_active_frequencies_cm-1": [34, 59, 70, 78, 81, 89, 90, 102, 102, 107, 108, 112, 114, 123, 125, 135, 151, 159, 161, 162, 168, 182, 185, 198, 212, 212, 228, 229, 233, 248, 257, 278, 294, 294, 301, 332, 334, 349, 353, 362, 365, 392, 395, 401, 415, 445, 450, 453, 466, 475, 524, 526, 537, 567, 662, 672, 700, 703, 742, 757, 827, 830, 839, 895, 907, 934, 961, 964, 969], "permittivity_that_each_adds": [0.07, 0.13, 0.16, 0.87, 0.09, 0.63, 0.01, 0.22, 0.03, 0.0, 0.02, 0.04, 0.37, 0.35, 0.56, 0.0, 0.0, 0.12, 0.04, 0.01, 0.12, 0.2, 0.06, 0.01, 0.02, 0.32, 2.88, 0.33, 0.09, 0.01, 0.07, 0.41, 0.12, 0.0, 0.0, 0.01, 0.12, 0.04, 0.0, 0.01, 0.0, 0.01, 0.01, 0.01, 0.0, 0.03, 0.0, 0.06, 0.14, 0.08, 0.05, 0.25, 0.04, 0.5, 0.04, 0.09, 0.0, 0.18, 0.07, 0.05, 0.0, 0.0, 0.0, 0.0, 0.06, 0.05, 0.0, 0.02, 0.02], "other_optical_frequencies_cm-1": [45, 68, 79, 90, 99, 122, 154, 178, 204, 252, 257, 296, 328, 329, 376, 395, 431, 533, 580, 661, 745, 828, 907, 959], "highest_polar_longitudinal_frequency_cm-1": 986}, "structure": {"cell": {"a": 15.847, "b": 7.99, "c": 7.847}, "sites": [["Ba", "4a", 0, 0.2281, 0], ["Mo", "8b", 0.1082, 0.2661, 0.4886], ["Se", "8b", 0.2087, 0.0849, 0.1384], ["O", "4a", 0, 0.184, 0.4106], ["O", "8b", 0.0897, 0.2422, 0.7026], ["O", "8b", 0.0915, 0.4757, 0.4582], ["O", "8b", 0.1409, 0.2263, 0.2258], ["O", "8b", 0.1424, 0.0066, 0.9886], ["O", "8b", 0.2354, 0.2784, 0.5095]], "relaxed_in": "r²SCAN", "starting_structure": "a calculated one from the Materials Project"}, "ground_state": {"method": "r²SCAN", "program": "dft", "energy_above_hull_meV_per_atom": 0, "magnetic_order": "none"}, "notes_on_the_results": {"notes": ["Of the 10.3 that the ions add to the mean permittivity, 2.88 comes from the vibration at 228 cm⁻¹ (kinetic energy 67% O and 30% Mo) and 0.87 from that at 78 cm⁻¹ (75% Ba and 12% O). The lowest vibration that adds 0.1 or more is at 59 cm⁻¹ (54% Ba, 25% Mo and 13% O), and adds 0.13. The polar vibrations' mean frequency, weighted by what each adds and taken over inverse squares, is 139 cm⁻¹. That leaves out those under 59 cm⁻¹, which together add only 0.07.", "The lowest optical vibration's kinetic energy is 82% O and 15% Se, and the highest one's 91% O."]}, "run_times": {"this_property": ["r²SCAN DFPT Γ-point phonons, permittivity and Born charges with their ground state (32 atoms, 36 k-points, further k-points of its own for the field's response): 2.8 min on 16 vCPUs (AMD EPYC)."]}}